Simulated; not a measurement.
{"title": "Selective deposition: Ru(tmm)(CO)₃ [tricarbonyl(trimethylenemethane)ruthenium] on a layer of the inhibitor hexyne [3-hexyne] on wurtzite CoO(0001) with 5.7 bridging OH per nm² (a model of cobalt's native oxide)", "layer": {"each_molecule_binds_by": "hexyne + H* → C₆H₁₁*", "molecules_in_the_full_cell": 4, "molecules_per_nm2": 2.8, "note": "The layer is taken as given here, whether or not it would form and last at a process's temperature."}, "notation": "A star marks what is bound to the surface, and an inhibitor's group is written as its formula in square brackets.", "series": [{"series": "Selective deposition: Ru(tmm)(CO)₃ [tricarbonyl(trimethylenemethane)ruthenium] on a layer of hexyne [3-hexyne] on each surface", "what_changes": "the surface"}, {"series": "Selective deposition: each precursor on a layer of hexyne [3-hexyne] on wurtzite CoO(0001) with 5.7 bridging OH per nm² (a model of cobalt's native oxide)", "what_changes": "the precursor"}, {"series": "Selective deposition: Ru(tmm)(CO)₃ [tricarbonyl(trimethylenemethane)ruthenium] on a layer of each inhibitor on wurtzite CoO(0001) with 5.7 bridging OH per nm² (a model of cobalt's native oxide)", "what_changes": "the inhibitor"}], "method": {"slab": "The slab was cut from the bulk crystal, with 3 bilayers, an OH across each pair of top Co, and H on half of its back's O, so that every Co is Co(II) with four bonds. The whole slab was relaxed, and its lowest bilayer then held. An anneal with a learned potential moved half of the OH to other pairs, which r²SCAN+rVV10 found lower. Its moments are opposed, in the lowest collinear order that a search found, and its lattice is kept hexagonal. Learned potentials proposed the layer's packing. For this record DFT relaxed all but the 40 held atoms of the slab's 184 (Co₄₈C₂₄H₅₆O₅₆), in a periodic cell of 12.74 by 12.74 Å at 120° (1.40 nm²) that is 30 Å high. Those atoms and that height are the full layer's.", "dft": "Plane-wave PAW DFT, with a cutoff of 540 eV (around which the plane waves fade out), the Γ point alone, Gaussian smearing of 0.01 eV and a dipole correction. Each gas is one molecule in a box, at the same cutoff. Structures were converged on r²SCAN+rVV10's own forces, to 0.05 eV/Å, or at worst 0.1, unless a doubt says otherwise, by our optimiser, in which a learned potential only chooses the next point. Each energy is then a single point with a search for lower electronic states, magnetic ones included. That search keeps the slab's magnetic order. The values in HSE06-D3(BJ), optB88-vdW and rev-vdW-DF2 are such single points on r²SCAN+rVV10's structures, and not those methods' own minima or saddles.", "search": "The structures were proposed by the potential PET-MAD (PET-MAD-S 1.6, learned from r²SCAN without spin), with D3(BJ) added. For binding, the whole precursor was dropped on the layer from up to 28 starts, and the lowest were briefly annealed with the layer. A reaction's own start counts as bound too, unless the potential's way in to it has a hump that would hinder it. A lower start behind such a hump is noted, or listed as a reaction if it binds by over 1.8 eV. Each search's energies count from the lowest, in DFT, of a few forms of the layer alone, among them any lower one that it had itself made. These reactions were searched, unless a note says otherwise: up to three sorts with the face itself, at the roomiest places that the layer leaves, and the likeliest of a few sorts of attack on the inhibitor. For each, the precursor was lowered into the layer from up to 28 starts, held with its bonds half made, and annealed. The lowest structures were climbed to saddles, or scanned along those bonds. Where the top was low, the precursor was also drawn back out by stages, to look for a higher point on its way in. DFT then converged the best path's top and its products, but didn't follow the path between them. A saddle has a negative curvature in DFT along the reacting bonds, and may have soft unstable motions besides. Where none was reached, the top is a structure that springs held, without the springs' energy, which can lie above or below the true saddle. Where the way in has a top too, the values are for the one whose free energy at 500 K is estimated to be higher, and each rate takes whichever is higher by its own method and temperature. One search or more was repeated with springs that keep the face's reacting atoms or the attacked inhibitor in place, as its first path had strayed. That can also bar a real path, such as one that pulls an atom out of the face. A second learned potential also annealed some of the best structures, and its structure is used where DFT found that clearly lower. A lower pose or path, or another reaction altogether, may exist.", "warnings": "The optimiser's points go through the program's interface for dynamics, which can warn of a trajectory's energy whenever the search jumps to an unrelated structure. A real change of electronic state at a given structure shows against its single point, and is then listed as a doubt.", "states": "All of these are r²SCAN+rVV10's, unless a key names another method. An atom's number is its place in the cell, and a bonded neighbour is any atom within about 1.3 times the sum of the covalent radii, which at a saddle can be a mere contact. Energies count from the surface before the step, with any arriving gas far away. Atoms' moments are Hirshfeld's. A slab's gap and edges are those of the whole thin slab at its k-points, surface states and underside included, so they aren't the material's own. The dipole is the whole cell's, and is positive where its positive end is on top. The room above a site is the mean distance to the inhibitors' nearest heavy atom from points 1.5, 3 and 4.5 Å above it, each counted up to 6 Å. Positions are those of the precursor and the atoms that hold it, with the vacuum along +z.", "rates": "Rates are by transition-state theory, from each named method's energies on r²SCAN+rVV10's structures, with a value for each temperature. The spread is the range of the methods' logarithms. rev-vdW-DF2 and optB88-vdW are close kin, so their agreement shows little. Gases are ideal, with their translation, rigid rotation, symmetry number and spin. Vibrations from the clean face are r²SCAN+rVV10's harmonic ones for the same sort of state without the inhibitor, so they leave out any entropy that crowding takes. Estimated vibrations come from a rule of ours, which turns a gas's rigid motions into soft vibrations and is fitted to calculated ones, so their prefactors are only typical ones. On 919 calculated states, most of them outside that fit, it misses the free energy's thermal part by 12% on average (about 13-fold in a rate at 280 °C), and by far more with bulky ligands, so it's shifted to match a like calculated state where there is one. For a bulky precursor that is bonded or reacting on an insulator's layer, that shift instead comes from fits of ours to how tightly its structure is held, made on about 4,000 calculated states. With each face left out in turn, they miss those states' thermal part by 5% on average (about threefold in a rate at 250 °C). They're less sure in the most crowded states, and at a top that is no saddle. Every site is taken to cover 0.2 nm², to match the calculated one, to ignore its neighbours and to trap each molecule that strikes it while it's empty. Desorption follows from that by detailed balance. “At once” marks a constant over kT/h, about 10¹³ s⁻¹, where this theory fails and no spread is given. A reaction's rate is how fast an unreacted site is converted for good, if that were its only reaction. A product can fall back until its by-product leaves, or until a further step uses it up, which is assumed to take a second. Only the time that a site spends unreacted is counted, so a rate can exceed that step's. The rate includes the wait for a molecule, so it can't exceed the collisions, and methods that all reach that limit may still differ on the barrier. Tunnelling, other conformers and a weakly bound molecule's free gliding are left out, so the spread isn't the whole error. These are single steps on an ideal face, and not rates of growth."}, "known_errors": ["This method's transition states missed our check against measurements: r²SCAN+rVV10 put 18 of 19, mostly of small molecules on silicon and metals, lower against the gas than experiments do, and was off by 0.38 eV on average (76% of their mean size, or 3.7 decades in a rate at 250 °C), and rev-vdW-DF2 by 0.30 eV (59%). A second check judged r²SCAN+rVV10's mean errors by pass marks that we fixed beforehand. Its measurements are mostly of small molecules, and its desorptions mostly of weakly bound ones, near 200 K. The 55 free-energy barriers to desorption from metals were 22% off, mostly too high, which passes, but is no better than guessing one value for all (rev-vdW-DF2 was 30% off, mostly too low, and misses). Without Au and Ag r²SCAN+rVV10's error is 32%, which would miss. The 31 on bare oxides and graphite were 18% off, which passes (rev-vdW-DF2 was 29% off, and misses). The 20 prefactors of desorption were 1.5 decades off, mostly too high, which only just passes, but is no better than guessing one value for all. The 16 free-energy barriers to a first reaction on metals were 26% off, mostly too low, which misses (rev-vdW-DF2 was 26% off, mostly too low, and misses). The 14 free-energy barriers to a layer's decomposition on metals were 51% off, mostly too high, which misses, and is no better than guessing one value for all (rev-vdW-DF2 was 50% off, and misses). The worst was four times too high, in a perfect layer that left its fragments no free site, and 3 more layers gave no value. The 10 chances that a precursor reacts at a collision were 4.2 decades off, too high in 8, which misses, and is no better than guessing one value for all (rev-vdW-DF2 was 4.0 decades off, too high in 8, and misses). About half of those references are our estimates from the dose that saturates a face, whereas the calculation is for its best site. The 12 chances that H₂ or CH₄ reacts at a collision with a metal were 1.6 decades off, too high in 12, which passes (rev-vdW-DF2 was 1.0 decades off, too high in 10, and passes). The 43 full layers' densities were 27% off, which misses. On metals the outcome was right for 42 of 43 molecules that react on heating, and 18 of 27 that leave whole, which misses. Another 5 of its slowest cases hadn't ended. No rate was checked for a precursor of Mo, Ru or Hf, on a native oxide, or for any precursor on a layer.", "The layer is one packing in a small periodic cell, on an ideal slab, and a missing molecule repeats in every cell. A real layer has a range of gaps, and boundaries and dirt, and can spread aside to make room. A co-reactant can also change it, as by hydrolysing a silane's remaining ligands. So these numbers don't say whether a real film grows. No barrier in a layer has been checked against a measurement.", "Forty cases on layers were searched again, from another seed and with twice the effort. In r²SCAN+rVV10, 76 bound states moved by 0.06 eV on average (5% of the binding), and three were lower by 0.2 to 0.9 eV. 126 reactions' tops moved by 0.15 eV (13% of their mean distance from the gas's level): 12 were lower by 0.2 to 1.3 eV, and 14 higher by 0.2 to 1.0. So the fastest rate at 250 °C moved over a hundredfold on 17 of 75 faces. Both searches share their potentials and their rules for sites, and can miss the same path.", "Outside the rates, energies are electronic ones, extrapolated to no smearing, with no zero-point, thermal or entropy terms and no spin–orbit coupling. They hold for this slab and coverage, and the slab's size wasn't varied for this case.", "These are calculated steps on ideal slabs, and no forecast of whether or where a film grows, even where the methods agree. A rule that we built on such steps called 22 of 50 published cases of selective deposition rightly (44%), where always saying “no selectivity” gets 25.", "On the cobalt oxide, rev-vdW-DF2 and optB88-vdW nearly close the slab's gap (to 0.1 and 0.2 eV, against 0.9 in r²SCAN+rVV10 and 2.6 in HSE06-D3(BJ)), so their values there deserve less trust. For two layers' loss by heat they put the products 0.4 to 1.1 eV (18 to 36%) below r²SCAN+rVV10's, where HSE06-D3(BJ) put them 0.3 eV above."], "doubts": ["A real native oxide is disordered, has the metal beneath it, and is closer to Co(OH)₂ and rock-salt CoO, whose Co has six bonds. Wurtzite stands in for those because a rock-salt slab had several orbital states within about 0.1 eV, between which repeated runs differed. No Hubbard U is applied to Co."], "on_the_full_layer": {"the_layer_alone": {"room_above_the_roomiest_site_Å": 2.6, "moments_muB": {"cell": 0.0, "Co88": 2.59, "Co85": -2.58, "Co87": -2.55, "Co86": 2.53}, "gap_eV": {"r²SCAN+rVV10": 0.93, "HSE06-D3(BJ)": 2.63}, "band_edges_from_the_vacuum_eV": {"r²SCAN+rVV10": {"highest_filled": -3.86, "lowest_empty": -2.93}, "HSE06-D3(BJ)": {"highest_filled": -4.94, "lowest_empty": -2.31}}, "dipole_e_Å": -0.47}, "binding": {"value": {"quantity": "adsorption energy of the whole precursor, which is negative where it binds", "eV": {"r²SCAN+rVV10": -0.4, "HSE06-D3(BJ)": -0.37, "optB88-vdW": -0.51, "rev-vdW-DF2": -0.31}, "agreement": "The slab's 4 methods with dispersion agree on the sign, and span 0.20 eV, or 50% of r²SCAN+rVV10's value."}, "held_by": "no bond or hydrogen bond, going by distances", "shortest_distances_Å": {"its O to an inhibitor's H": 2.45}, "height_of_its_Ru_above_the_undisturbed_layer's_highest_heavy_atom_Å": 2.5, "bader_charge_of_the_bound_molecule_e": -0.01}, "reactions": [{"sort": "loss of its CO to the gas", "equation": "Ru(tmm)(CO)₃ → Ru(tmm)(CO)₂* + CO"}, {"sort": "addition of the face's O–H to its tmm ligand and its Ru", "equation": "O–H* + Ru(tmm)(CO)₃ → O–Ru(CO)₃(tmm·H)*"}, {"sort": "scission of one of its C–H bonds", "equation": "Ru(tmm)(CO)₃ → C₇H₅O₃Ru* + H*, by C–H scission, and then H₂O leaves to the gas", "outcome": "DFT converged a saddle. On the way in between the inhibitors, the potential found no hump that lay above both its own top of the reaction and a level 1.1 eV under the gas. The H₂O was then taken away and the rest relaxed by DFT. Any bond that it had to the surface was also stretched in a few steps, which met no clearly higher top.", "doubts": ["Some of these results are doubtful; see the notes after them."], "values": [{"quantity": "energy of the saddle, from the layer and the gas apart", "eV": {"r²SCAN+rVV10": 2.26, "HSE06-D3(BJ)": 2.52, "optB88-vdW": 2.08, "rev-vdW-DF2": 2.3}, "agreement": "The slab's 4 methods with dispersion agree on the sign, and span 0.44 eV, or 19% of r²SCAN+rVV10's value."}, {"quantity": "barrier, from the bound precursor to the saddle", "eV": {"r²SCAN+rVV10": 2.66, "HSE06-D3(BJ)": 2.89, "optB88-vdW": 2.59, "rev-vdW-DF2": 2.61}, "agreement": "The slab's 4 methods with dispersion span 0.30 eV, or 11% of r²SCAN+rVV10's value."}, {"quantity": "that top less the same reaction's on the clean face, each from its own reactants apart, in its own cell and at its own best site, which needn't be the same one", "eV": {"r²SCAN+rVV10": 2.03, "HSE06-D3(BJ)": 2.26, "optB88-vdW": 1.88, "rev-vdW-DF2": 1.97}, "agreement": "The slab's 4 methods with dispersion agree on the sign, and span 0.38 eV, or 19% of r²SCAN+rVV10's value."}, {"quantity": "reaction energy with all the products on the surface, from the layer and the gas apart", "eV": {"r²SCAN+rVV10": 2.12, "HSE06-D3(BJ)": 2.34, "optB88-vdW": 1.93, "rev-vdW-DF2": 2.16}, "agreement": "The slab's 4 methods with dispersion agree on the sign, and span 0.41 eV, or 19% of r²SCAN+rVV10's value."}, {"quantity": "reaction energy with its last product in the gas, from the layer and the gas apart", "eV": {"r²SCAN+rVV10": 3.44, "HSE06-D3(BJ)": 3.58, "optB88-vdW": 2.99, "rev-vdW-DF2": 3.14}, "agreement": "The slab's 4 methods with dispersion agree on the sign, and span 0.59 eV, or 17% of r²SCAN+rVV10's value."}], "states": [{"state": "the reaction's top", "energy_eV": 2.26, "lengths_Å": {"H192–O111": 1.23, "C188–Co89": 2.08, "C188–H192": 1.4, "O111–Co89": 2.82}, "height_of_its_Ru_above_the_undisturbed_layer's_highest_heavy_atom_Å": 0.3, "bonded_neighbours_Å": {"Co89": "O69 1.96, O74 1.99, O73 1.99, C188 2.08", "O111": "H112 0.97, H192 1.23, Co93 1.96", "C188": "H193 1.10, H192 1.40, C187 1.39, Co89 2.08", "H192": "O111 1.23, C188 1.40"}, "bader_charges_e": {"Co89": 1.23, "O111": -1.22, "C188": -0.45, "H192": 0.45}, "moments_muB": {"cell": 0.0, "Co85": -2.58, "Co88": 2.56, "Co86": 2.55, "Co87": -2.55}, "gap_eV": {"r²SCAN+rVV10": 0.75, "HSE06-D3(BJ)": 2.03}, "dipole_e_Å": -0.87}, {"state": "the products on the surface", "energy_eV": 2.12, "lengths_Å": {"H192–O111": 1.01, "C188–Co89": 2.01, "C188–H192": 1.86, "O111–Co89": 2.92}, "height_of_its_Ru_above_the_undisturbed_layer's_highest_heavy_atom_Å": 0.3, "bonded_neighbours_Å": {"Co89": "O69 1.97, O73 2.00, O74 2.00, C188 2.01", "O111": "H112 0.99, H192 1.01, Co93 2.03", "C188": "H193 1.11, C187 1.39, Co89 2.01", "H192": "O111 1.01"}, "bader_charges_e": {"Co89": 1.19, "O111": -1.25, "C188": -0.44, "H192": 0.58}, "moments_muB": {"cell": 0.0, "Co85": -2.58, "Co88": 2.56, "Co86": 2.55, "Co87": -2.55}, "gap_eV": {"r²SCAN+rVV10": 0.94, "HSE06-D3(BJ)": 2.22}, "dipole_e_Å": -0.99}, {"state": "the surface without what leaves", "energy_eV": 3.44, "lengths_Å": {"C188–Co89": 1.96}, "height_of_its_Ru_above_the_undisturbed_layer's_highest_heavy_atom_Å": 0.3, "bonded_neighbours_Å": {"Co89": "C188 1.96, O73 2.00, O74 2.00, O69 2.00", "C188": "H193 1.11, C187 1.39, Co89 1.96"}, "bader_charges_e": {"Co89": 1.17, "C188": -0.39}, "moments_muB": {"cell": 0.0, "Co85": -2.58, "Co88": 2.57, "Co87": -2.55, "Co86": 2.55}, "gap_eV": {"r²SCAN+rVV10": 0.87, "HSE06-D3(BJ)": 2.08}, "dipole_e_Å": -1.16}], "positions_Å": {"the reaction's top": "O69 4.66 0.85 12.38; O73 7.88 0.77 12.24; O74 6.38 3.45 12.27; Co89 6.31 1.64 13.09; Co93 9.41 1.88 12.84; O111 8.63 2.10 14.62; H112 8.42 3.03 14.84; Ru185 6.98 1.07 18.31; C186 5.21 0.38 17.26; C187 5.81 1.29 16.28; C188 6.32 0.92 15.04; C189 6.15 2.53 16.96; H190 4.34 0.76 17.77; H191 5.11 -0.66 16.97; H192 7.55 1.53 14.78; H193 6.18 -0.16 14.86; H194 6.87 3.18 16.48; H195 5.33 3.07 17.43; C196 7.42 -0.54 19.30; O197 7.58 -1.43 20.00; C198 5.96 1.72 19.68; O199 5.31 2.14 20.53; C200 8.52 2.16 18.76; O201 9.34 2.91 19.06"}, "notes_on_the_results": {"doubts": ["Its saddle wasn't followed down to the reactants and the products."]}}], "not_searched": ["No attack on the inhibitor was searched, since none of the usual sorts suits it and this precursor."], "rates": {"celsius": [150, 250, 350], "gas_pressure_Pa": 10, "log10_collisions_with_a_site_per_second": [4.2, 4.2, 4.1], "the_whole_molecule": {"vibrations": "estimated", "entropy_of_adsorption_J_per_mol_K_at_250_C_and_1_bar": -184, "desorption": {"log10_rate_constant_per_second": {"r²SCAN+rVV10": ["at once", "at once", "at once"], "rev-vdW-DF2": ["at once", "at once", "at once"], "optB88-vdW": [12.8, "at once", "at once"], "HSE06-D3(BJ)": ["at once", "at once", "at once"]}}, "log10_share_of_sites_taken_if_it_did_not_react": {"r²SCAN+rVV10": [-9.9, -10.6, -11.1], "rev-vdW-DF2": [-10.9, -11.4, -11.8], "optB88-vdW": [-8.5, -9.5, -10.2], "HSE06-D3(BJ)": [-10.2, -10.9, -11.3], "spread": [2.4, 1.9, 1.6]}}, "reactions": [{"equation": "Ru(tmm)(CO)₃ → Ru(tmm)(CO)₂* + CO"}, {"equation": "O–H* + Ru(tmm)(CO)₃ → O–Ru(CO)₃(tmm·H)*"}, {"equation": "Ru(tmm)(CO)₃ → C₇H₅O₃Ru* + H*, by C–H scission, and then H₂O leaves to the gas", "vibrations": "from the clean face and estimated", "over_its_transition_state_from_the_bound_molecule": {"log10_prefactor_per_second_at_250_C": 11.9, "arrhenius_activation_energy_eV_at_250_C": {"r²SCAN+rVV10": 2.53, "rev-vdW-DF2": 2.48, "optB88-vdW": 2.46, "HSE06-D3(BJ)": 2.76}, "log10_rate_constant_per_second": {"r²SCAN+rVV10": [-18.2, -12.5, -8.6], "rev-vdW-DF2": [-17.7, -12.0, -8.2], "optB88-vdW": [-17.4, -11.9, -8.0], "HSE06-D3(BJ)": [-21.0, -14.7, -10.5], "spread": [3.6, 2.8, 2.5]}}, "log10_reverse_rate_constant_per_second": {"r²SCAN+rVV10": [12.5, 12.5, 12.6], "rev-vdW-DF2": [12.4, 12.5, 12.5], "optB88-vdW": [12.3, 12.4, 12.5], "HSE06-D3(BJ)": [11.9, 12.1, 12.2], "spread": [0.6, 0.4, 0.4]}, "desorption_of_its_by_product": {"log10_prefactor_per_second_at_250_C": 17.5, "arrhenius_activation_energy_eV_at_250_C": {"r²SCAN+rVV10": 1.21, "rev-vdW-DF2": 0.88, "optB88-vdW": 0.96, "HSE06-D3(BJ)": 1.14}, "log10_rate_constant_per_second": {"r²SCAN+rVV10": [3.1, 5.8, 7.7], "rev-vdW-DF2": [7.0, 9.0, 10.4], "optB88-vdW": [6.1, 8.3, 9.7], "HSE06-D3(BJ)": [4.0, 6.6, 8.3], "spread": [3.9, 3.2, 2.7]}}, "log10_chance_that_a_colliding_molecule_reacts_before_it_leaves": {"r²SCAN+rVV10": [-41.8, -34.0, -28.7], "rev-vdW-DF2": [-38.2, -31.1, -26.3], "optB88-vdW": [-36.5, -29.7, -25.1], "HSE06-D3(BJ)": [-43.5, -35.3, -29.8], "spread": [7.0, 5.6, 4.7]}, "log10_rate_per_site_per_second_if_it_were_the_only_reaction": {"r²SCAN+rVV10": [-37.6, -29.8, -24.5], "rev-vdW-DF2": [-34.0, -26.9, -22.1], "optB88-vdW": [-32.3, -25.5, -20.9], "HSE06-D3(BJ)": [-39.2, -31.2, -25.7], "spread": [6.9, 5.7, 4.8]}}]}}, "on_the_layer_with_one_molecule_missing": {"the_layer_alone": {"room_above_the_roomiest_site_Å": 4.3, "moments_muB": {"cell": 0.0, "Co87": -2.61, "Co86": 2.61, "Co88": 2.6, "Co85": -2.6}, "gap_eV": {"r²SCAN+rVV10": 1.01, "HSE06-D3(BJ)": 2.69}, "band_edges_from_the_vacuum_eV": {"r²SCAN+rVV10": {"highest_filled": -3.72, "lowest_empty": -2.72}, "HSE06-D3(BJ)": {"highest_filled": -4.77, "lowest_empty": -2.08}}, "dipole_e_Å": -0.33}, "binding": {"value": {"quantity": "adsorption energy of the whole precursor, which is negative where it binds", "eV": {"r²SCAN+rVV10": -0.7, "HSE06-D3(BJ)": -0.68, "optB88-vdW": -0.8, "rev-vdW-DF2": -0.47}, "agreement": "The slab's 4 methods with dispersion agree on the sign, and span 0.33 eV, or 47% of r²SCAN+rVV10's value."}, "held_by": "hydrogen bonding of its O to the face's H", "shortest_distances_Å": {"its O to the face's H": 2.21}, "height_of_its_Ru_above_the_undisturbed_layer's_highest_heavy_atom_Å": -0.5, "bader_charge_of_the_bound_molecule_e": -0.03}, "reactions": [{"sort": "loss of its CO to the gas", "equation": "Ru(tmm)(CO)₃ → Ru(tmm)(CO)₂* + CO", "outcome": "DFT converged a saddle. On the way in between the inhibitors, the potential found no hump that lay above both its own top of the reaction and a level 1.1 eV under the gas.", "doubts": ["Its by-product was started where a simple model of dispersion holds it well, so it may bind more strongly elsewhere on the surface.", "Some of these results are doubtful; see the notes after them."], "values": [{"quantity": "energy of the saddle, from the layer and the gas apart", "eV": {"r²SCAN+rVV10": 1.02, "HSE06-D3(BJ)": 1.61, "optB88-vdW": 0.7, "rev-vdW-DF2": 1.04}, "agreement": "The slab's 4 methods with dispersion agree on the sign, and span 0.91 eV, or 89% of r²SCAN+rVV10's value."}, {"quantity": "barrier, from the bound precursor to the saddle", "eV": {"r²SCAN+rVV10": 1.73, "HSE06-D3(BJ)": 2.28, "optB88-vdW": 1.5, "rev-vdW-DF2": 1.52}, "agreement": "The slab's 4 methods with dispersion span 0.78 eV, or 45% of r²SCAN+rVV10's value."}, {"quantity": "that top less the same reaction's on the clean face, each from its own reactants apart, in its own cell and at its own best site, which needn't be the same one", "eV": {"r²SCAN+rVV10": 0.33, "HSE06-D3(BJ)": 0.42, "optB88-vdW": 0.07, "rev-vdW-DF2": 0.14}, "agreement": "The slab's 4 methods with dispersion agree on the sign, and span 0.35 eV, or 106% of r²SCAN+rVV10's value."}, {"quantity": "reaction energy with all the products on the surface, from the layer and the gas apart", "eV": {"r²SCAN+rVV10": 0.36, "HSE06-D3(BJ)": 0.39, "optB88-vdW": 0.07, "rev-vdW-DF2": 0.49}, "agreement": "The slab's 4 methods with dispersion agree on the sign, and span 0.42 eV, or 117% of r²SCAN+rVV10's value."}, {"quantity": "reaction energy with its last product in the gas, from the layer and the gas apart", "eV": {"r²SCAN+rVV10": 0.53, "HSE06-D3(BJ)": 0.54, "optB88-vdW": 0.28, "rev-vdW-DF2": 0.62}, "agreement": "The slab's 4 methods with dispersion agree on the sign, and span 0.34 eV, or 64% of r²SCAN+rVV10's value."}], "states": [{"state": "the reaction's top", "energy_eV": 1.02, "lengths_Å": {"Ru169–O107": 2.39, "Ru169–C182": 2.71}, "height_of_its_Ru_above_the_undisturbed_layer's_highest_heavy_atom_Å": -1.5, "bonded_neighbours_Å": {"O107": "H108 0.98, Co87 1.99, Co82 2.17, Ru169 2.39", "Ru169": "C184 1.88, C180 1.88, C171 2.07, C172 2.16, C173 2.29, C170 2.30, O107 2.39", "C182": "O183 1.16, Co82 1.98"}, "bader_charges_e": {"O107": -1.2, "Ru169": 0.91, "C182": 0.91}, "moments_muB": {"cell": 0.0, "Co88": 2.61, "Co85": -2.6, "Co86": 2.56, "Co93": 2.54}, "gap_eV": {"r²SCAN+rVV10": 0.74, "HSE06-D3(BJ)": 2.33}, "dipole_e_Å": -0.64}, {"state": "the products on the surface", "energy_eV": 0.36, "lengths_Å": {"Ru169–O107": 2.17, "Ru169–C182": 5.58}, "height_of_its_Ru_above_the_undisturbed_layer's_highest_heavy_atom_Å": -1.6, "bonded_neighbours_Å": {"O107": "H108 0.97, Co82 1.92, Ru169 2.17", "Ru169": "C180 1.86, C184 1.87, C171 2.07, C172 2.19, C170 2.25, C173 2.28, O107 2.17", "C182": "O183 1.13"}, "bader_charges_e": {"O107": -1.21, "Ru169": 0.98, "C182": 1.21}, "moments_muB": {"cell": 0.0, "Co88": 2.61, "Co85": -2.6, "Co87": -2.55, "Co86": 2.55}, "gap_eV": {"r²SCAN+rVV10": 0.92, "HSE06-D3(BJ)": 2.64}, "dipole_e_Å": -0.77}, {"state": "the surface without what leaves", "energy_eV": 0.53, "lengths_Å": {"Ru169–O107": 2.17}, "height_of_its_Ru_above_the_undisturbed_layer's_highest_heavy_atom_Å": -1.6, "bonded_neighbours_Å": {"O107": "H108 0.97, Co82 1.92, Ru169 2.17", "Ru169": "C180 1.86, C184 1.86, C171 2.07, C172 2.18, C170 2.25, C173 2.28, O107 2.17"}, "bader_charges_e": {"O107": -1.21, "Ru169": 0.98}, "moments_muB": {"cell": 0.0, "Co88": 2.61, "Co85": -2.6, "Co87": -2.56, "Co86": 2.55}, "gap_eV": {"r²SCAN+rVV10": 0.92, "HSE06-D3(BJ)": 2.64}, "dipole_e_Å": -0.77}], "positions_Å": {"the reaction's top": "Co82 -1.68 4.82 13.02; Co87 -0.01 7.21 12.78; O107 -0.58 6.13 14.35; H108 -1.27 6.80 14.57; Ru169 -0.48 5.33 16.60; C170 -2.04 3.97 17.63; C171 -0.66 3.79 17.97; C172 -0.09 4.89 18.68; C173 0.21 3.19 17.01; H174 -2.55 3.23 17.03; H175 -2.65 4.53 18.32; H176 0.97 4.86 18.91; H177 -0.70 5.45 19.37; H178 1.26 3.08 17.28; H179 -0.19 2.40 16.38; C180 -1.50 6.85 17.02; O181 -2.16 7.71 17.42; C182 -1.76 3.83 14.74; O183 -1.90 2.68 14.84; C184 1.20 6.12 16.31; O185 2.23 6.60 16.19"}, "notes_on_the_results": {"doubts": ["Its saddle wasn't followed down to the reactants and the products."]}}, {"sort": "addition of the face's O–H to its tmm ligand and its Ru", "equation": "O–H* + Ru(tmm)(CO)₃ → O–Ru(CO)₃(tmm·H)*"}, {"sort": "scission of one of its C–H bonds", "equation": "Ru(tmm)(CO)₃ → C₇H₅O₃Ru* + H*, by C–H scission, and then H₂O leaves to the gas"}], "not_searched": ["No attack on the inhibitor was searched, since none of the usual sorts suits it and this precursor."], "rates": {"celsius": [150, 250, 350], "gas_pressure_Pa": 10, "log10_collisions_with_a_site_per_second": [4.2, 4.2, 4.1], "the_whole_molecule": {"vibrations": "estimated", "entropy_of_adsorption_J_per_mol_K_at_250_C_and_1_bar": -184, "desorption": {"log10_prefactor_per_second_at_250_C": 17.6, "arrhenius_activation_energy_eV_at_250_C": {"r²SCAN+rVV10": 0.59, "optB88-vdW": 0.69, "HSE06-D3(BJ)": 0.56}, "log10_rate_constant_per_second": {"r²SCAN+rVV10": [10.5, 11.9, 12.8], "rev-vdW-DF2": ["at once", "at once", "at once"], "optB88-vdW": [9.3, 10.9, 12.0], "HSE06-D3(BJ)": [10.8, 12.1, 13.0]}}, "log10_share_of_sites_taken_if_it_did_not_react": {"r²SCAN+rVV10": [-6.3, -7.7, -8.6], "rev-vdW-DF2": [-9.0, -9.9, -10.5], "optB88-vdW": [-5.1, -6.7, -7.8], "HSE06-D3(BJ)": [-6.6, -8.0, -8.9], "spread": [3.9, 3.2, 2.7]}}, "reactions": [{"equation": "Ru(tmm)(CO)₃ → Ru(tmm)(CO)₂* + CO", "vibrations": "estimated", "over_its_transition_state_from_the_bound_molecule": {"log10_prefactor_per_second_at_250_C": 11.6, "arrhenius_activation_energy_eV_at_250_C": {"r²SCAN+rVV10": 1.71, "rev-vdW-DF2": 1.5, "optB88-vdW": 1.48, "HSE06-D3(BJ)": 2.26}, "log10_rate_constant_per_second": {"r²SCAN+rVV10": [-8.7, -4.9, -2.2], "rev-vdW-DF2": [-6.2, -2.8, -0.5], "optB88-vdW": [-6.1, -2.7, -0.4], "HSE06-D3(BJ)": [-15.4, -10.2, -6.7], "spread": [9.3, 7.5, 6.3]}}, "log10_reverse_rate_constant_per_second": {"r²SCAN+rVV10": [3.8, 5.3, 6.3], "rev-vdW-DF2": [5.1, 6.3, 7.2], "optB88-vdW": [4.1, 5.6, 6.5], "HSE06-D3(BJ)": [-2.8, -0.1, 1.8], "spread": [7.9, 6.4, 5.4]}, "desorption_of_its_by_product": "at once", "log10_chance_that_a_colliding_molecule_reacts_before_it_leaves": {"r²SCAN+rVV10": [-19.2, -16.7, -15.0], "rev-vdW-DF2": [-19.5, -16.9, -15.1], "optB88-vdW": [-15.4, -13.6, -12.4], "HSE06-D3(BJ)": [-26.2, -22.4, -19.7], "spread": [10.8, 8.8, 7.3]}, "log10_rate_per_site_per_second_if_it_were_the_only_reaction": {"r²SCAN+rVV10": [-15.0, -12.6, -10.9], "rev-vdW-DF2": [-15.2, -12.7, -11.0], "optB88-vdW": [-11.2, -9.4, -8.2], "HSE06-D3(BJ)": [-22.0, -18.2, -15.6], "spread": [10.8, 8.8, 7.4]}}, {"equation": "O–H* + Ru(tmm)(CO)₃ → O–Ru(CO)₃(tmm·H)*"}, {"equation": "Ru(tmm)(CO)₃ → C₇H₅O₃Ru* + H*, by C–H scission, and then H₂O leaves to the gas"}]}}, "run_times": ["annealing of the layer with the learned potential PET-MAD and D3(BJ), 2 runs (168 to 184 atoms): 1,027 to 1,670 s each on 16 vCPUs (AMD EPYC).", "search for the precursor's poses on the layer with the learned potential PET-MAD and D3(BJ), 2 runs (185 to 201 atoms): 1,116 to 1,162 s each on 16 vCPUs (AMD EPYC).", "search for the precursor's reaction in the layer with the learned potential PET-MAD and D3(BJ), 8 runs (185 to 201 atoms): 2,202 to 5,359 s each on 16 vCPUs (AMD EPYC, Intel Xeon).", "r²SCAN+rVV10 relaxation of a molecule in the DFT code, with the learned potential PET-MAD choosing the steps, 5 runs (2 to 17 atoms): 14 to 42 s each on 8 vCPUs (AMD EPYC, Intel Xeon).", "r²SCAN+rVV10 single point of a molecule in the DFT code, with a search for lower electronic states, 5 runs (2 to 17 atoms): 17 to 45 s each on 8 vCPUs (AMD EPYC, Intel Xeon).", "r²SCAN+rVV10 relaxation, with the learned potential PET-MAD, given Zn for Co, choosing the steps, 29 runs (168 to 201 atoms): 387 to 2,308 s each on 16 vCPUs (AMD EPYC, Intel Xeon).", "anneals by molecular dynamics, and relaxations with a learned potential, and not DFT, 9 runs (185 to 201 atoms): 72 to 250 s each on one shared H100.", "r²SCAN+rVV10 single point, with a search for lower electronic states, 20 runs (168 to 201 atoms): 451 to 2,172 s each on 16 vCPUs (AMD EPYC, Intel Xeon).", "r²SCAN+rVV10 held relaxation, with the learned potential PET-MAD, given Zn for Co, choosing the steps, 32 runs (185 to 201 atoms): 518 to 3,052 s each on 16 vCPUs (AMD EPYC, Intel Xeon).", "r²SCAN+rVV10 search for a saddle in the DFT code, with the learned potential PET-MAD, given Zn for Co, choosing the steps, 7 runs (185 to 201 atoms): 873 to 4,623 s each on 16 vCPUs (AMD EPYC, Intel Xeon).", "rev-vdW-DF2 single point, with a search for lower electronic states, 6 runs (168 to 198 atoms): 182 to 692 s each on 16 vCPUs (AMD EPYC, Intel Xeon).", "optB88-vdW single point, with a search for lower electronic states, 6 runs (168 to 198 atoms): 361 to 712 s each on 16 vCPUs (AMD EPYC, Intel Xeon).", "HSE06-D3(BJ) single point, with a search for lower electronic states, 6 runs (168 to 198 atoms): 2,381 to 5,357 s each on 16 vCPUs (AMD EPYC, Intel Xeon).", "rev-vdW-DF2 single point of a molecule in the DFT code, with a search for lower electronic states, 4 runs (2 to 17 atoms): 11 to 36 s each on 8 vCPUs (AMD EPYC).", "optB88-vdW single point of a molecule in the DFT code, with a search for lower electronic states, 4 runs (2 to 17 atoms): 10 to 38 s each on 8 vCPUs (AMD EPYC).", "HSE06-D3(BJ) single point of a molecule in the DFT code, with a search for lower electronic states (17 atoms): 16 s on one H200.", "HSE06-D3(BJ) single point of a molecule in the DFT code, with a search for lower electronic states, 3 runs (2 to 3 atoms): 11 to 14 s each on 8 vCPUs (AMD EPYC).", "rev-vdW-DF2 single points on 5 structures in the DFT code, with a search for lower electronic states (201 atoms): 1,627 s on 16 vCPUs (AMD EPYC).", "optB88-vdW single points on 5 structures in the DFT code, with a search for lower electronic states (201 atoms): 2,632 s on 16 vCPUs (AMD EPYC).", "HSE06-D3(BJ) single points on 5 structures in the DFT code, with a search for lower electronic states (201 atoms): 15,117 s on 16 vCPUs (Intel Xeon).", "rev-vdW-DF2 single points on 8 structures in the DFT code, with a search for lower electronic states (185 atoms): 3,312 s on 16 vCPUs (Intel Xeon).", "optB88-vdW single points on 8 structures in the DFT code, with a search for lower electronic states (185 atoms): 5,662 s on 16 vCPUs (Intel Xeon).", "HSE06-D3(BJ) single points on 8 structures in the DFT code, with a search for lower electronic states (185 atoms): 19,723 s on 16 vCPUs (Intel Xeon)."]}